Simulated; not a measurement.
{"formula": "LiGaW2O8", "space_group": "P2/c", "property": "refractive index and optical absorption", "method": {"name": "r²SCAN by independent particles, moved to HSE06's gap, without excitons, local fields, phonons or spin–orbit coupling", "program": "dft", "known_error": "In our tests on 54 crystals with direct gaps over 1.2 eV, it missed the refractive index measured below the gap by 3% on average, while Abbe numbers were about a quarter too high, and absorption near the edge was often only half the measured."}, "notes": ["If p, d or f levels of W form a band edge, spin–orbit coupling mixes them, which can brighten a weak or forbidden transition, though not one that parity forbids, and can shrink the spread between polarisations.", "The onsets share the error of HSE06's gap. In our tests on 35 oxides of early transition metals to which it gave over 4 eV, HSE06's gap was always wider than the measured one, mostly an edge of absorption, by 1.0 eV on average.", "Coordinates of k are in the reciprocal axes of the conventional cell.", "The remaining notes are on the crystal's structure and ground state.", "A real form can lie above another if it is made at high pressure or temperature. DFT can also misrank two forms, as r²SCAN puts rutile above anatase, and hcp Co above bcc.", "In a wide-gap oxide of Ti, V, Nb, Ta, Mo or W, the gap in r²SCAN is typically 0 to 15% below the measured edge of absorption, by our tests."], "caution": "The crystal's structure or ground state is in some doubt; see the notes after the results.", "structure": {"cell": {"a": 9.3, "b": 5.665, "c": 4.884, "beta": 90.41}, "sites": [["Li", "2e", 0, 0.16, 0.25], ["Ga", "2f", 0.5, 0.1681, 0.25], ["W", "4g", 0.2498, 0.316, 0.7429], ["O", "4g", 0.1278, 0.1203, 0.6007], ["O", "4g", 0.1524, 0.4005, 0.0589], ["O", "4g", 0.3698, 0.3799, 0.426], ["O", "4g", 0.3861, 0.1186, 0.9105]], "relaxed_in": "r²SCAN", "starting_structure": "a calculated one from the Materials Project"}, "values": {"refractive_index_at_long_wavelengths": 2.15, "electronic_permittivity": 4.63, "refractive_index_at_589_nm": 2.21, "refractive_index_at_589_nm_by_polarisation": {"along b": 2.16, "at 10° from a": 2.21, "nearly perpendicular to the ab plane": 2.26}, "birefringence_at_long_wavelengths": 0.094, "birefringence_at_589_nm": 0.103, "abbe_number": 28, "onset_of_direct_absorption_at_1_per_μm_eV": 4.75, "onset_above_band_gap_eV": 0.04, "onset_of_direct_absorption_at_10_per_μm_eV": 4.92, "direct_absorption_at_589_nm_per_μm": 0, "efficiency_of_an_ideal_solar_cell_0.5_μm_thick_by_direct_absorption_percent": 0.0}, "ground_state": {"method": "r²SCAN", "program": "dft", "energy_above_hull_meV_per_atom": 7, "magnetic_order": "none"}, "notes_on_the_results": {"notes": ["Every transition is moved up by 1.08 eV, which makes the least direct gap 4.75 eV, as in HSE06. The band gap in HSE06 is 4.71 eV, and without phonons nothing is absorbed between the two.", "The transition across r²SCAN's least direct gap, at the zone-boundary point k = (0, 0.5, 0), is weak: its Kane energy 2|p|²/m is 0.91 eV, as a mean over polarisations. The first transition at that point whose mean Kane energy is 1 eV or more lies 0.65 eV higher.", "Some polarisation reaches 1 per μm at 4.75 eV, and at 4.89 eV all of them do, a spread of 0.14 eV. The first polarisation lies at 13° from c and the last along b, 90° apart.", "Up to 12 eV, the mean ε₂, smoothed, has peaks of 7.3 at 6.7 eV and 4.9 at 10.9 eV.", "The remaining notes are on the crystal's structure and ground state.", "The crystal lies 7 meV per atom above another structure of this formula, one built by analogy with a form of LiInW₂O₈, in space group C2/c."]}, "run_times": {"this_property": ["HSE06 single point with band energies (24 atoms, 24 k-points, bands at 8 k-points): 42 s on 16 vCPUs (AMD EPYC).", "r²SCAN single point with independent-particle optics, 2 runs (24 atoms, 72 k-points): 30 s (1 k-point for the optics, 58 empty bands) and 8.9 min (81 empty bands) on 4 vCPUs (AMD EPYC).", "Together these used 49 vCPU-minutes."]}}